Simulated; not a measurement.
{"formula": "KBaMnO4", "space_group": "Pnma", "property": "a calculation that gave no result", "of": {"calculation": "magnetocrystalline anisotropy", "settings": {"functional": "r2SCAN", "self-consistent": false}}, "method": {"name": "magnetocrystalline anisotropy, for the crystal as relaxed in r²SCAN+U (U = 1.7 eV on Mn)", "program": "dft"}, "notes": ["The remaining notes are on the crystal's structure and ground state.", "In our tests on oxides, the gap in r²SCAN with a U missed measured ones by 0.5 eV on average, and was about as often too wide as too narrow.", "r²SCAN+U can choose the wrong magnetic order, or give one to a crystal that really has none."], "caution": "The crystal's structure or ground state is in some doubt; see the notes after the results.", "structure": {"cell": {"a": 7.779, "b": 5.802, "c": 10.285}, "sites": [["K", "4c", 0.1584, 0.25, 0.0807], ["Ba", "4c", 0.4906, 0.25, 0.8072], ["Mn", "4c", 0.2327, 0.25, 0.4184], ["O", "4c", 0.0156, 0.25, 0.4189], ["O", "4c", 0.3047, 0.25, 0.5743], ["O", "8d", 0.197, 0.51, 0.8428]], "relaxed_in": "r²SCAN+U (U = 1.7 eV on Mn)", "starting_structure": "a calculated one from the Materials Project"}, "ground_state": {"method": "r²SCAN+U", "program": "dft", "energy_above_hull_meV_per_atom": 0, "magnetic_order": "ferromagnetic", "kind_of_order_is_decided_in_this_method": false}, "notes_on_the_results": {"notes": ["The anisotropy is not settled, since the spins' response to spin–orbit coupling comes out unstable. An unstable response may be the method's fault, or the calculated collinear order may be no minimum.", "The remaining notes are on the crystal's structure and ground state.", "The magnetic order is undecided, since the lowest states are too close to rank with confidence.", "The gap depends on the order: in r²SCAN+U and on the same k-points, another state, with opposed spins and no net moment, has a gap that is 0.11 eV wider."]}, "run_times": {"this_calculation": ["r²SCAN single point with force-theorem magnetic anisotropy, stopped by an error, 3 runs (28 atoms, 24 k-points, spin-polarised): 50 to 88 s each on 16 vCPUs (AMD EPYC), summing to 3.5 min."]}}